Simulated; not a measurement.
{"formula": "V2CoPd9", "space_group": "P4/mmm", "property": "magnetic ground state among collinear orders", "method": {"name": "r²SCAN", "program": "dft", "known_error": "On metals of V to Ni other than oxides and halides in our tests, it told rightly whether a magnet has a net moment or is an antiferromagnet in 82 of 96, made strong magnets' net moments 14% too large on average, and gave moments to 13 of 22 that have no magnetic order. Its competing phases and elements may have used any of our builds. Put on one zero, their energies agreed within 0.13 meV per atom in nine of ten, but about one magnetic run in fifty ended in another state."}, "notes": ["The moments are spins alone, and a site's is that within a sphere whose radius is about 0.4 of its atom's shortest bond.", "r²SCAN puts the magnetic metals Cr, Fe and Co too low in energy beside many of their compounds, so one that has been made can seem unstable, most of all where that element is among its competing phases.", "Plain r²SCAN's moments in the antiferromagnetic metals that we tested were about right where the measured ones are large, but 1 to 2 μB too high where those are about 2 μB or less. Plain r²SCAN also gives moments, small or large, to many metals that have no magnetic order."], "caution": "Some of these results are doubtful; see the notes after them.", "structure": {"cell": {"a": 3.857, "c": 11.671}, "sites": [["V", "2g", 0, 0, 0.3276], ["Co", "1a", 0, 0, 0], ["Pd", "1c", 0.5, 0.5, 0], ["Pd", "2e", 0, 0.5, 0.5], ["Pd", "2h", 0.5, 0.5, 0.3343], ["Pd", "4i", 0, 0.5, 0.1682]], "relaxed_in": "r²SCAN", "starting_structure": "a calculated one from the Alexandria database"}, "values": {"magnetic_order": "antiferromagnetic", "kind_of_order_is_decided_in_this_method": true, "net_moment_μB_per_formula_unit": 0.0, "site_moments_μB": {"V": [1.68, -1.68], "Co": [2.31, -2.31]}, "list_of_orders": [{"order": "the ground state's order (spins opposed in all of the V–V pairs at 3.84 Å, none of the Co–V pairs at 3.86 Å and all of the V–V pairs at 4.02 Å)", "energy_meV_per_magnetic_atom": -47}, {"order": "spins opposed in all of the V–V pairs at 3.84 Å, none of the Co–V pairs at 3.86 Å and none of the V–V pairs at 4.02 Å", "energy_meV_per_magnetic_atom": -36}, {"order": "spins opposed in none of the V–V pairs at 3.84 Å, half of the Co–V pairs at 3.86 Å and all of the V–V pairs at 4.02 Å", "energy_meV_per_magnetic_atom": -23}, {"order": "Co opposed to V (spins opposed in none of the V–V pairs at 3.84 Å, all of the Co–V pairs at 3.86 Å and none of the V–V pairs at 4.02 Å)", "energy_meV_per_magnetic_atom": -7.9}, {"order": "parallel spins", "energy_meV_per_magnetic_atom": 0}]}, "ground_state": {"method": "r²SCAN", "program": "dft", "energy_above_hull_meV_per_atom": 23}, "notes_on_the_results": {"notes": ["By their coarse meshes of k-points, the list's energies can be several meV off.", "Spins are parallel out to 3.82 Å, and opposed in all of the Co–Co pairs at 3.86 Å and in all of the V–V pairs at 3.86 Å.", "This is the lowest state found from 14 collinear starts. The list's distances and energies, per V or Co atom, are from rougher runs with fewer k-points, on the structure relaxed from parallel spins. With the two compared states relaxed and with the full k-points, this state lies 50 meV per V or Co atom below parallel spins. The list leaves out further states, from −21 up."]}}